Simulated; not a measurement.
{"formula": "YHf5", "space_group": "P-62m", "property": "orbital make-up of the electronic states", "method": {"name": "r²SCAN, with Löwdin's projections of the states", "program": "our DFT code", "known_error": "In our tests on 61 crystals, our DFT code and VASP agreed within 0.05 eV on a centre and 1 point on a share nine times in ten, but another choice of orbitals often changes a share by 10 to 60% of itself, and typically moves a centre by 0.1 eV, or by 0.3 for an early metal's d and 0.7 for a metal's p."}, "notes": ["Our DFT code projects the states on free atoms' orbitals, made orthogonal by Löwdin's method, and our own script averages over energy, so counts and shares are approximate.", "A shell's centre is the mean energy of the middle 80% of its filled states, over all its element's atoms, and its marks are the means around their 10% and 90% points. Its count includes its share of the bonds, so a formally empty shell has one too.", "Energies are from the Fermi level, and states are counted down to −17 eV. A shell may have gaps between its marks, so its centre is a mean and needn't be a level. Weight in a distant band can pull a mark far out, and the centre too.", "Densities of states are of both spins, and are converged to about 5%, except beside narrow peaks and in dips. Those at the Fermi level are averaged over about 0.1 eV, so beside a steep edge they take in its tail.", "The rest of the states lies in shells that aren't named, such as most elements' outer s, or in no orbital, as between the atoms. Most metals' empty p shells aren't projected on, so their neighbours' counts and shares take in part of that weight.", "The d shell of Y is wide enough to take in part of the neighbours' states, so its weight in the filled states and at the Fermi level can be too high.", "These states are calculated without spin–orbit coupling, which would split Hf 5d."], "structure": {"cell": {"a": 5.663, "c": 5.103}, "sites": [["Y", "1a", 0, 0, 0], ["Hf", "2c", "1/3", "2/3", 0], ["Hf", "3g", 0.3529, 0, 0.5]], "relaxed_in": "r²SCAN", "starting_structure": "a calculated one from the Open Quantum Materials Database"}, "values": {"filled_shells": {"Y 4d": {"electrons_per_atom": 2.3, "centre_eV": -1.65, "lower_mark_eV": -3.4, "upper_mark_eV": -0.4}, "Hf 5d": {"electrons_per_atom": 3.0, "centre_eV": -1.47, "lower_mark_eV": -3.1, "upper_mark_eV": -0.4}}, "states_at_the_fermi_level_per_eV_per_atom": 0.68, "mean_states_per_eV_per_atom_in_ranges_from_the_fermi_level": {"−1.5 to 0 eV": 1.15, "−0.3 to 0 eV": 0.74, "0 to 0.3 eV": 0.72, "0 to 1.5 eV": 1.17}, "shares_at_the_fermi_level_percent": {"Hf 5d": 79, "Y 4d": 9, "the rest": 12}, "states_at_the_fermi_level_per_eV_per_atom_of_its_element": {"Y 4d": 0.36, "Hf 5d": 0.65}}, "ground_state": {"method": "r²SCAN", "program": "our DFT code", "energy_above_hull_meV_per_atom": 68, "magnetic_order": "none"}, "notes_on_the_results": {"notes": ["Within 1.5 eV of the Fermi level the density of states, per eV and atom and averaged over about 0.1 eV, is highest (1.62) at +1.00 eV. Within 1.5 eV of the Fermi level it is lowest (0.68) at the Fermi level."]}, "run_times": {"this_property": ["Our DFT code, r²SCAN single point with density of states (6 atoms, 7×7×7 k-mesh, 2,548-point k-mesh for the density of states): 46 s on 4 vCPUs (AMD EPYC)."]}}